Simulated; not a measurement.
{"step": "AlH(CH3)I* → Al(CH3)I* + H*", "face": "Al₃Ta(110)", "about": "Part of a network of reactions for the thermal atomic layer deposition of Al3Ta on itself. The slab was cut from the crystal at rev-vdW-DF2's lattice (a = 3.846, c = 8.550 Å), and is 8.1 Å thick, with its lowest 57% of atoms held and Al outermost. In rev-vdW-DF2 it had the lowest surface energy of 23 endings of 9 low-index faces that aren't polar, each in its smallest cell, at chemical potentials midway between those of the film's equilibria with its two neighbouring solids. In rev-vdW-DF2's tests of this slab with Cl, CO and an adatom, a finer k-mesh than the energies' moved an energy of adsorption by up to 0.01 eV (0.7%), a wider cell (where the site was the same) by 0.01 eV (0.6%), and more held layers by 0.04 eV (2.3%), where the percentages are of those energies' mean size.", "method": "Plane-wave PAW DFT in our DFT code. rev-vdW-DF2 made the structures and vibrations, from starts that learned potentials proposed, and r²SCAN+rVV10, optB88-vdW and RPBE are single points on those structures. optB88-vdW is close kin to rev-vdW-DF2, so their agreement shows little, and RPBE has no dispersion, so it binds large fragments too weakly. A star marks what is adsorbed. Each fragment is alone in its cell on a clean face, where a film that grows is crowded and rough. Energies are electronic, with no zero-point energy unless they say so. The slab is Al66Ta18, with its lowest 48 atoms held, in a cell of 1.40 nm² by 25 Å, with a dipole correction. Its k-mesh is 2×2 shifted for structures and 3×3 for energies, which are extrapolated from a Gaussian smearing of 0.2 eV. Each energy had a search for lower electronic states. rev-vdW-DF2's also tested for a magnet, and the other methods have spin only where it found one. Wavenumbers are with the slab held still, so by the reduced mass the stretch of a bond to one of its atoms is too low, by up to about half where that atom is much the lighter. Reactants and products are each at their lowest found, and apart, from runs that aren't among those timed here. Free molecules and solids were relaxed in rev-vdW-DF2 too, in cells and meshes of their own, and each method has one cutoff for them and the slab. Atoms count as bonded within 1.22 times the sum of their covalent radii plus 0.1 Å, and hollows of different stacking aren't told apart.", "search": "The learned potential PET-MAD began 18 scans and 40 guesses with the bonds half made, and refined the lowest, which it also tried at 24 other places. Another learned potential climbed from 32 copies of the lowest tops. DFT tried 4 of the lowest paths, and a lower one may exist. Moves between sites and conformers are taken to be faster than the step. One calculator jumped between all these structures, which is the likely cause of any warning on its trajectory's energy.", "known_errors": ["Against 15 barriers of small molecules on Ru, Rh, Ir and NiAl, derived from measurements (three are those of functionals that match molecular beams, one of them RPBE), the mean absolute error was 0.41 eV (46% of the mean size) in rev-vdW-DF2, 0.50 (55%) in r²SCAN+rVV10, 0.35 (39%) in optB88-vdW and 0.16 (18%) in RPBE. On average rev-vdW-DF2 put the 7 from the gas 0.56 eV (77%) too low, the 5 splittings on the surface 0.29 eV (31%) too low and the 3 recombinations 0.28 eV (22%) too high. In rev-vdW-DF2, 29 differences between them of over 0.2 eV (0.87 on average) were 58% off, and 86% had the right sign. So rev-vdW-DF2 missed our pass mark (0.2 eV and 25%, with differences under 50% off and 85% right in sign). RPBE met it. Trends between faces are barely tested. No measured case had a halogen, a precursor or a large ligand, or was on Mo or a silicide.", "In all 26 whole reactions that were checked against tabulated enthalpies (of metal halides, carbonyls and RuO₄), all four methods put the way from the gaseous precursor to the film too far uphill, by a mean 1.6 to 1.9 eV a molecule (47% to 57% of the mean size). Their spread doesn't show this error, and how it's shared among the steps is unknown.", "A random 162 steps were searched again on PET-MAD alone, about three times as hard and from another seed. In rev-vdW-DF2 its top was over 0.1 eV lower (about 14% of a typical barrier) in 24, and that much higher in 11. Only 10 of the lower ones were converged saddles that lead to the products, and those were at most 0.5 eV lower.", "As a test of the program alone, VASP made r²SCAN+rVV10 single points on the same structures for 1099 steps of smaller fragments without spin. Its barriers differed from our DFT code's by a mean 0.004 eV (0.6% of their mean size), and by at most 0.03."], "outcome": "The top is a saddle that was converged on DFT's forces, with a negative curvature along its mode. DFT relaxations from its two sides gave the structures before and after it. Those could stop at 0.05 eV/Å, so either may be a shelf and no true minimum.", "top_above_the_reactants_eV": {"rev-vdW-DF2": 0.44, "r²SCAN+rVV10": 0.48, "optB88-vdW": 0.46, "RPBE": 0.44, "range": "0.04 eV, 9% of their mean size (0.04 eV without RPBE)"}, "top_above_the_free_molecule_eV": {"rev-vdW-DF2": -1.7, "r²SCAN+rVV10": -1.84, "optB88-vdW": -1.63, "RPBE": -0.96, "range": "0.88 eV, 57% of their mean size (0.21 eV without RPBE)", "signs": "agree"}, "reaction_energy_eV": {"rev-vdW-DF2": 0.63, "r²SCAN+rVV10": 0.69, "optB88-vdW": 0.65, "RPBE": 0.61, "range": "0.08 eV, 12% of their mean size (0.06 eV without RPBE)", "signs": "agree"}, "rates": {"about": "By transition-state theory, at kT/h over the highest in free energy of the top and the two sides, with no tunnelling, diffusion or count of equivalent paths. Where two fragments meet, a constant is per site, and is to be multiplied by both coverages. The adsorbate's atoms vibrate harmonically on a rigid slab, with imaginary modes and those under 50 cm⁻¹ raised to that, which understates the entropy of what is loosely bound.", "°C": [200, 300, 400], "forward": {"rev-vdW-DF2_zero_point_change_to_the_top_eV": -0.06, "rev-vdW-DF2_prefactor_over_the_top_at_300_°C_per_s": "1.3e+13", "log10_rate_constant_per_s": {"rev-vdW-DF2": [7.0, 8.2, 9.1], "r²SCAN+rVV10": [6.4, 7.7, 8.6], "optB88-vdW": [6.7, 8.0, 8.9], "RPBE": [7.2, 8.4, 9.2], "range": [0.8, 0.7, 0.6], "range_without_RPBE": [0.6, 0.5, 0.5]}}, "backward": "In every method its free energy only falls, so it's at the theory's ceiling of kT/h, about 1e13 per s.", "from_the_gas": {"about": "Of an ideal gas that is trapped at every collision, and then either leaves or takes this step, on 15 sites a nm².", "collisions_per_site_and_s_at_10_Pa": [6200.0, 5600.0, 5200.0], "log10_chance_per_collision": {"rev-vdW-DF2": [0.0, 0.0, 0.0], "r²SCAN+rVV10": [0.0, 0.0, 0.0], "optB88-vdW": [0.0, 0.0, 0.0], "RPBE": [0.0, 0.0, 0.0], "range": [0.0, 0.0, 0.0], "range_without_RPBE": [0.0, 0.0, 0.0]}}}, "in_rev-vdW-DF2": {"apart": {"AlH(CH3)I*": "Al to 3 Al and 1 Ta; H to 1 Al; I to 1 Al", "Al(CH3)I*": "Al to 4 Al and 1 Ta; I to 1 Al", "H*": "H to 2 Al"}, "along_the_path": {"before": {"eV_against_the_top_on_the_structures_mesh": -0.41, "parting_Al1–H6_Å": 1.82, "bonded": "Al to 3 Al and 1 Ta; H to 1 Al; I to 1 Al"}, "top": {"eV_against_the_top_on_the_structures_mesh": 0.0, "parting_Al1–H6_Å": 2.5, "bonded": "Al to 4 Al and 1 Ta; H to 1 Al; I to 1 Al"}, "after": {"eV_against_the_top_on_the_structures_mesh": -0.03, "parting_Al1–H6_Å": 2.73, "bonded": "Al to 4 Al and 1 Ta; H to 2 Al; I to 1 Al"}}, "at_the_top": {"bonds_to_the_slab_Å": {"Al1–Ta(s)": [2.68], "Al1–Al(s)": [2.87, 2.92, 2.97, 3.01], "H6–Al(s)": [1.72], "I7–Al(s)": [2.83]}, "own_bonds_Å": {"Al1–C2": 1.98, "C2–H3": 1.1, "C2–H4": 1.1, "C2–H5": 1.1, "Al1–I7": 2.78}, "bader_charge_e": -0.98, "bader_charges_e": {"Al1": 1.26, "C2": -0.72, "H3": 0.01, "H4": -0.01, "H5": 0.01, "H6": -0.8, "I7": -0.72}, "work_function_eV": {"clean": 4.01, "with_it": 4.25}, "d_band_centre_of_the_bonded_atoms_when_clean_eV": 0.47, "largest_move_of_a_slab_atom_Å": 0.17, "wavenumbers_cm-1": "348i 22 36 73 85 101 139 158 189 244 565 602 629 653 1165 1335 1388 1391 2921 2996 3010", "structure_Å": "Al1 0.00 0.00 1.43; C2 -1.21 0.32 2.96; H3 -0.78 1.05 3.66; H4 -2.20 0.70 2.64; H5 -1.37 -0.62 3.50; H6 0.42 2.46 1.43; I7 1.91 -1.50 2.80; Ta(s) 0.14 -0.03 -1.25; Al(s) 1.55 -2.20 0.08; Al(s) -1.20 2.18 -0.01; Al(s) -1.23 -2.20 -0.05; Al(s) 1.54 2.19 0.15"}}, "notes": ["No barrier was sought between the gas and its adsorbed state.", "In rev-vdW-DF2, r²SCAN+rVV10, optB88-vdW, RPBE the top lies below the reactants or the products, so the barrier is only the rise to the higher of those."], "run_times": ["a search for a fragment's poses with the learned potential PET-MAD (91 atoms): 444 s on 16 vCPUs (AMD EPYC).", "a search for a step's saddles with the learned potential PET-MAD (91 atoms): 1,878 s on 16 vCPUs (Intel Xeon).", "rev-vdW-DF2 search for a saddle and its ends in our DFT code, with the learned potential PET-MAD choosing the steps, 2 runs (91 atoms): 308 to 588 s each on 16 vCPUs (AMD EPYC).", "rev-vdW-DF2 relaxation of a slab in our DFT code (84 atoms): 35 s on 16 vCPUs (AMD EPYC).", "rev-vdW-DF2 single point on a slab in our DFT code, with a search for lower electronic states, 3 runs (84 to 91 atoms): 18 to 250 s each on 16 vCPUs (AMD EPYC).", "r²SCAN+rVV10 single point on a slab in our DFT code, with a search for lower electronic states, 2 runs (84 to 91 atoms): 126 to 196 s each on 16 vCPUs (AMD EPYC, Intel Xeon).", "optB88-vdW single point on a slab in our DFT code, with a search for lower electronic states, 2 runs (84 to 91 atoms): 29 to 75 s each on 16 vCPUs (AMD EPYC, Intel Xeon).", "RPBE single point on a slab in our DFT code, with a search for lower electronic states, 2 runs (84 to 91 atoms): 28 to 45 s each on 16 vCPUs (AMD EPYC).", "searches for saddles and their ends with a learned potential, and not DFT (91 atoms): 6 s on one shared H100.", "rev-vdW-DF2 force constants of an adsorbate by finite differences in our DFT code, 2 runs (91 atoms): 253 to 474 s each on 16 vCPUs (AMD EPYC)."]}